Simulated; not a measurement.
{"formula": "Sn2AsTe", "space_group": "R-3m", "property": "optical response and colour of a metal", "method": {"name": "r²SCAN+rVV10", "program": "dft", "known_error": "In our tests on 21 metals, its reflectance near 633 nm missed the measured one by 4 percentage points in the median, but by 19 to 28 in copper, TiN and AuAl₂, and in an earlier test by 38 in VN."}, "notes": ["The spectrum is that of independent particles, without local fields or spin–orbit coupling. The free electrons' damping isn't calculated, but taken as 0.1 eV. The transitions between bands are smeared by 0.1 eV, and their lifetimes, which would smooth peaks and dips, are left out.", "A reflectance is a flat surface's at normal incidence, and the colour is that of its mirror reflection in daylight. They and ε are means over polarisations. The film is free-standing and has that mean ε, and the sunlight is AM1.5G. The sphere is far smaller than the wavelength, and a value for a range is a mean over photon energy. The dip is the lowest clear local minimum from 390 to 750 nm, and its place is only rough.", "The lowest plasmon is taken as the first energy at which ε₁ rises through zero with an ε₂ under 2, or under 5 if that zero is sharp. The strongest peak of energy loss can lie far higher. Over 8 eV ε₁ often grazes zero, so the plasmon can be many eV wide, and another zero could have counted. Its energy hasn't been tested against measurement."], "structure": {"cell": {"a": 4.208, "c": 21.203}, "sites": [["Sn", "6c", 0, 0, 0.2596], ["As", "3a", 0, 0, 0], ["Te", "3b", 0, 0, 0.5]], "relaxed_in": "r²SCAN+rVV10", "starting_structure": "a calculated one from the Alexandria database"}, "values": {"unscreened_plasma_energy_of_free_electrons_eV": 6.49, "least_unscreened_plasma_energy_over_polarisations_eV": 5.89, "polarisation_of_plasmon_and_onset": "across c", "lowest_plasmon_eV": 15.52, "interband_onset_eV": null, "reflectance_percent": {"450 nm": 74, "550 nm": 71, "633 nm": 76, "650 nm": 76}, "permittivity_at_633_nm": {"ε1": -26, "ε2": 39}, "dip_in_reflectance": {"wavelength_nm": 520, "reflectance_percent": 69}, "interband_ε2": {"0.5 eV": 25, "0.75 eV": 5.0, "1 eV": 3.8, "1.25 eV": 20, "1.5 eV": 57, "2 eV": 35, "3 eV": 14, "5 eV": 2.9}, "plasmonic_quality_−ε1/ε2_at_633_nm": 0.67, "colour_CIELAB": {"L*": 88, "a*": 4, "b*": -1, "C*": 4}, "sunlight_absorbed_by_an_opaque_piece_percent": 30, "daylight_through_a_10_nm_film_percent": 12, "width_of_hyperbolic_range_eV": 0.03, "absorption_of_a_small_sphere_in_water_um2_per_um3": {"400 to 700 nm": 7.8, "700 to 1350 nm": 3.4}, "mean_interband_ε2_from_800_to_2500_nm": 18}, "ground_state": {"method": "r²SCAN+rVV10", "program": "dft", "energy_above_hull_meV_per_atom": 36, "magnetic_order": "none"}, "notes_on_the_results": {"notes": ["The free electrons' plasma energy is 6.49 eV (6.8 across c and 5.9 along c). The plasmon is given for light polarised across c, where the crystal conducts best. That polarisation's ε₁ first rises through zero at 1.09 eV, but with an ε₂ of 8.5 that is too damped to count as a plasmon. The lowest zero that is sharp, or has little loss, is the plasmon at 15.52 eV.", "Up to 8 eV, the mean ε₂ of the transitions between bands has local peaks of 71 at 1.7 eV and 5.2 at 6.6 eV. For light polarised across c, the ε₂ of the transitions between bands is already over 1 at 0.3 eV, the lowest energy that is looked at, so no onset is given. A clear window, in which it stays under 1 just above the plasmon, is looked for only where the plasmon lies under 5 eV.", "Between 0.5 and 5 eV, a small sphere of it in water absorbs with its most prominent peak at 1.06 eV, where its cross-section for each volume is 10 μm² per μm³ and ε is −4.0 + 7.9i for the polarisation that absorbs most. By 5 eV that cross-section has risen further, to 174. The sphere's plasmon needs ε₁ near −3.5 and a small ε₂.", "From 0.94 eV to 1.08 eV, ε₁ is negative for one polarisation and positive for another. But to count as hyperbolic it has to be larger in size than ε₂ in both, and no such range is 0.05 eV wide. Within that stretch it comes nearest at 1.02 eV, where ε is −10 + 7.4i across c and 12 + 9.9i along c."]}, "run_times": {"this_property": ["r²SCAN+rVV10 single point with independent-particle optics (4 atoms, 500 k-points, 61 bands, k·p interpolation between the k-points): 56 s on 4 vCPUs (AMD EPYC)."]}}